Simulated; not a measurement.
{"formula": "GdCu3(OH)6Cl3", "space_group": "P-3m1", "property": "magnetic ground state among collinear orders", "method": {"name": "r²SCAN+U (U = 3 eV on Cu)", "program": "dft", "known_error": "It can choose the wrong order, or give one to a crystal that really has none, and on three antiferromagnets of divalent Cu in our tests, r²SCAN with a U made the strongest coupling 1.3 to 1.9 times the measured one. Its competing phases and elements may have used any of our builds. Put on one zero, their energies agreed within 0.13 meV per atom in nine of ten, but about one magnetic run in fifty ended in another state."}, "notes": ["The moments are spins alone, and a site's is that within a sphere whose radius is about 0.4 of its atom's shortest bond.", "In our tests on ten oxides and oxychlorides of divalent Cu, the gap in r²SCAN with a U missed measured ones by 0.4 eV on average, and was from 1.0 too narrow to 0.4 too wide."], "caution": "Some of these results are doubtful; see the notes after them.", "values": {"magnetic_order": "antiferromagnetic", "kind_of_order_is_decided_in_this_method": false, "net_moment_μB_per_formula_unit": 0.0, "site_moments_μB": {"Gd": [6.89, -6.89], "Cu": [0.72, -0.72], "O": [0.06, -0.06, 0.0]}, "list_of_orders": [{"order": "spins opposed in 2/3 of the Cu–Cu pairs at 3.40 Å, none at 5.61 Å, 2/3 at 5.90 Å and 1/3 of the Cu–Gd pairs at 3.40 Å", "energy_meV_per_magnetic_atom": -5.6}, {"order": "the ground state's order (spins opposed in 2/3 of the Cu–Cu pairs at 3.40 Å, all at 5.61 Å, 1/3 at 5.90 Å and 1/3 of the Cu–Gd pairs at 3.40 Å)", "energy_meV_per_magnetic_atom": -5.5}, {"order": "spins opposed in 2/3 of the Cu–Cu pairs at 3.40 Å, none at 5.61 Å, 1/3 at 5.90 Å and 1/3 of the Cu–Gd pairs at 3.40 Å", "energy_meV_per_magnetic_atom": -5.5}, {"order": "parallel spins", "energy_meV_per_magnetic_atom": 0}, {"order": "Cu opposed to Gd (spins opposed in none of the Cu–Cu pairs at 3.40 Å, none at 5.61 Å, none at 5.90 Å and all of the Cu–Gd pairs at 3.40 Å)", "energy_meV_per_magnetic_atom": 0.7}]}, "structure": {"cell": {"a": 6.814, "c": 5.601}, "sites": [["Gd", "1a", 0, 0, 0], ["Cu", "3e", 0.5, 0, 0], ["O", "6i", 0.193, 0.807, 0.1326], ["H", "6i", 0.2085, 0.7915, 0.3036], ["Cl", "1b", 0, 0, 0.5], ["Cl", "2d", "1/3", "2/3", 0.6332]], "relaxed_in": "r²SCAN+U (U = 3 eV on Cu)", "starting_structure": "a calculated one from the Open Quantum Materials Database"}, "ground_state": {"method": "r²SCAN+U", "program": "dft", "energy_above_hull_meV_per_atom": 0}, "notes_on_the_results": {"notes": ["By their coarse meshes of k-points, the list's energies can be several meV off.", "The magnetic order is undecided, since the lowest states are too close to rank with confidence. One of them has a net moment of 6.0 μB per formula unit, and the values are for another. Cu spins are opposed in 2/3 of the Cu–Cu pairs at 3.41 Å. Gd spins are opposed in all of the Gd–Gd pairs at 5.60 Å and in 2/3 at 6.81 Å.", "This is the lowest state found from nine collinear starts. The list's distances and energies, per Gd or Cu atom, are from rougher runs with fewer k-points, on the structure relaxed from parallel spins. With the two compared states relaxed and with the full k-points, this state lies 6.3 meV per Gd or Cu atom below parallel spins. The order that is lowest in the list ends 0.4 meV per Gd or Cu atom above this one. The list leaves out further states, from −5.4 up.", "In its magnetic order, a distortion shifts atoms by up to 0.03 Å, which is averaged out in the structure that is given.", "The electrons with a U may settle in several states, and this is the lowest that a search found in this cell."]}}